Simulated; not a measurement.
{"formula": "Tl2S", "space_group": "R3", "property": "band gap", "method": {"name": "HSE06, without phonons or spin–orbit coupling, but for the values that name the coupling", "program": "dft", "known_error": "In our tests on 150 semiconductors to which it gave 1 to 4 eV, HSE06 missed the measured gap by 0.3 eV on average, and was up to about 1 eV too narrow in ionic ones."}, "notes": ["HSE06's band edges were sought on its k-mesh, at points where the ground state's bands lie at or near their edges, and where its own levels pointed to a narrower gap. So a place that symmetry doesn't fix is usually taken from those bands, and is only rough.", "The change that spin–orbit coupling makes to the gap is from HSE06 made self-consistent with it.", "HSE06's band edges weren't searched for again with the coupling, so its gap with that may really be narrower.", "In our tests on 16 gaps under 4 eV, HSE06 with the coupling was 0.2 eV narrower than measured on average, and it can be 1 eV narrower in an ionic crystal.", "Coordinates of k are in the reciprocal axes of the conventional cell."], "caution": "The crystal's structure or ground state is in some doubt; see the notes after the results.", "values": {"band_gap_eV": 1.35, "gap_type": "indirect", "valence_top_at": "Γ", "conduction_bottom_at": "near k = (0.15, 0.26, 0.78)", "least_direct_gap_eV": 1.5, "least_direct_gap_at": "near k = (0.12, 0.16, 0.35)", "band_gap_with_spin_orbit_eV": 1.22, "least_direct_gap_with_spin_orbit_eV": 1.34}, "measured": ["Measured: band gap 1.12 eV (anti-CdI2-type superstructure, optical absorption)."], "structure": {"cell": {"a": 12.185, "c": 18.175}, "sites": [["Tl", "9b", 0.0758, 0.8754, 0], ["Tl", "9b", 0.0918, 0.5611, 0.9788], ["Tl", "9b", 0.0926, 0.5666, 0.3093], ["Tl", "9b", 0.197, 0.4231, 0.8488], ["Tl", "9b", 0.202, 0.0775, 0.8268], ["Tl", "9b", 0.2041, 0.0809, 0.4933], ["S", "3a", 0, 0, 0.1147], ["S", "3a", 0, 0, 0.3818], ["S", "3a", 0, 0, 0.7142], ["S", "9b", 0.0021, 0.6601, 0.1021], ["S", "9b", 0.0074, 0.3413, 0.7239]], "relaxed_in": "r²SCAN+rVV10", "starting_structure": "a measured one from the Crystallography Open Database"}, "ground_state": {"method": "r²SCAN+rVV10", "program": "dft", "energy_above_hull_meV_per_atom": 0, "band_gap_eV": 1.16, "band_gap_with_spin_orbit_eV": 1.04, "magnetic_order": "none"}, "notes_on_the_results": {"notes": ["The remaining notes are on the crystal's structure and ground state.", "The ground state's band edges weren't searched for again with spin–orbit coupling, so its gap with that may be too wide."]}, "run_times": {"this_property": ["HSE06 single point with band energies (27 atoms, 3×3×3 k-mesh, bands at 4 k-points): 59 s on 32 vCPUs (AMD EPYC).", "HSE06 single point with band energies (27 atoms, 9 k-points, bands at 2 k-points): 47 s on 16 vCPUs (AMD EPYC).", "HSE06+SOC single point with band energies (27 atoms, 9 k-points, bands at 2 k-points): 12 min on 32 vCPUs (Intel Xeon).", "Together these used 7.0 vCPU-hours."]}}